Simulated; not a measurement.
{"step": "TaF2* + H* → TaF* + HF*", "face": "ε-TaN(10-11)", "about": "Part of a network of reactions for the thermal atomic layer deposition of TaN on itself. The slab was cut from the crystal at rev-vdW-DF2's lattice (a = 5.210, c = 2.913 Å), and is 9.2 Å thick, with its lowest 58% of atoms held and N outermost. In rev-vdW-DF2 it had the lowest surface energy of 12 endings with the film's own formula, of 4 low-index faces that aren't polar, each in its smallest cell. In rev-vdW-DF2's tests of this slab with Cl, CO and an adatom, a finer k-mesh than the energies' moved an energy of adsorption by up to 0.02 eV (0.7%), a wider cell (where the site was the same) by 0.006 eV (0.3%), and more held layers by 0.03 eV (1.1%), where the percentages are of those energies' mean size. Vibrations are taken on a rigid slab, so by the reduced mass the stretch of a bond to one of its N, other than H's, can be a quarter or more too low. The film is taken to be this form of the crystal, though it may grow in another, or be amorphous.", "method": "Plane-wave PAW DFT in our DFT code. rev-vdW-DF2 made the structures and vibrations, from starts that learned potentials proposed, and r²SCAN+rVV10, optB88-vdW and RPBE are single points on those structures. optB88-vdW is close kin to rev-vdW-DF2, so their agreement shows little, and RPBE has no dispersion, so it binds large fragments too weakly. A star marks what is adsorbed. Each fragment is alone in its cell on a clean face, where a film that grows is crowded and rough. Energies are electronic, with no zero-point energy unless they say so. The slab is Ta48N48, with its lowest 56 atoms held, in a cell of 1.12 nm² by 25 Å, with a dipole correction. Its k-mesh is 2×2 shifted for structures and 3×3 shifted for energies, which are extrapolated from a Gaussian smearing of 0.2 eV. Each energy had a search for lower electronic states. rev-vdW-DF2's also tested for a magnet, and the other methods have spin only where it found one. Wavenumbers are with the slab held still, so by the reduced mass the stretch of a bond to one of its atoms is too low, by up to about half where that atom is much the lighter. Reactants and products are each at their lowest found, and apart, from runs that aren't among those timed here. Atoms count as bonded within 1.22 times the sum of their covalent radii plus 0.1 Å, and hollows of different stacking aren't told apart.", "search": "The learned potential PET-MAD began 36 scans and 80 guesses with the bonds half made, and refined the lowest, which it also tried at 24 other places. Another learned potential climbed from 32 copies of the lowest tops. DFT tried 3 of the lowest paths, and a lower one may exist. Moves between sites and conformers are taken to be faster than the step. One calculator jumped between all these structures, which is the likely cause of any warning on its trajectory's energy.", "known_errors": ["Against 15 barriers of small molecules on Ru, Rh, Ir and NiAl, derived from measurements (three are those of functionals that match molecular beams, one of them RPBE), the mean absolute error was 0.41 eV (46% of the mean size) in rev-vdW-DF2, 0.50 (55%) in r²SCAN+rVV10, 0.35 (39%) in optB88-vdW and 0.16 (18%) in RPBE. On average rev-vdW-DF2 put the 7 from the gas 0.56 eV (77%) too low, the 5 splittings on the surface 0.29 eV (31%) too low and the 3 recombinations 0.28 eV (22%) too high. In rev-vdW-DF2, 29 differences between them of over 0.2 eV (0.87 on average) were 58% off, and 86% had the right sign. So rev-vdW-DF2 missed our pass mark (0.2 eV and 25%, with differences under 50% off and 85% right in sign). RPBE met it. Trends between faces are barely tested. No measured case had a halogen, a precursor or a large ligand, or was on Mo or a silicide.", "In all 26 whole reactions that were checked against tabulated enthalpies (of metal halides, carbonyls and RuO₄), all four methods put the way from the gaseous precursor to the film too far uphill, by a mean 1.6 to 1.9 eV a molecule (47% to 57% of the mean size). Their spread doesn't show this error, and how it's shared among the steps is unknown.", "A random 162 steps were searched again on PET-MAD alone, about three times as hard and from another seed. In rev-vdW-DF2 its top was over 0.1 eV lower (about 14% of a typical barrier) in 24, and that much higher in 11. Only 10 of the lower ones were converged saddles that lead to the products, and those were at most 0.5 eV lower.", "As a test of the program alone, VASP made r²SCAN+rVV10 single points on the same structures for 1099 steps of smaller fragments without spin. Its barriers differed from our DFT code's by a mean 0.004 eV (0.6% of their mean size), and by at most 0.03."], "outcome": "On the lowest proposed path DFT couldn't converge this step's saddle, so the barrier is only an estimate, which may be too high or too low. The top is no stationary point: DFT relaxed it with its reacting coordinates held where PET-MAD's path was highest, and with springs on any other bond within the adsorbate that was about to part. ", "in_rev-vdW-DF2": {"apart": {"TaF2*": "Ta to 2 N and 4 Ta; F to 1 Ta", "H*": "H to 2 Ta", "TaF*": "Ta to 2 N and 4 Ta"}, "at_the_top": {"bonds_to_the_slab_Å": {"Ta1–N(s)": [1.97, 2.09], "Ta1–Ta(s)": [2.87, 2.89, 3.06, 3.48]}, "own_bonds_Å": {"Ta1–F2": 1.89, "F3–H4": 0.96}, "bader_charge_e": 0.73, "bader_charges_e": {"Ta1": 1.49, "F2": -0.67, "F3": -0.76, "H4": 0.68}, "work_function_eV": {"clean": 4.28, "with_it": 5.01}, "d_band_centre_of_the_bonded_atoms_when_clean_eV": 0.95, "largest_move_of_a_slab_atom_Å": 0.19, "wavenumbers_cm-1": "70i 19i 57 84 122 163 167 179 637 658 735 3192", "structure_Å": "Ta1 0.00 0.00 1.02; F2 0.08 0.02 2.90; F3 0.06 3.25 2.23; H4 -0.53 3.60 1.55; Ta(s) -1.70 0.30 -1.27; Ta(s) 0.31 -2.39 -0.86; Ta(s) 0.25 2.88 -0.91; N(s) 0.37 0.84 -0.86; Ta(s) 2.46 0.17 -0.49; N(s) -1.22 -1.29 0.17"}}, "notes": ["HF* has no energy, as it relaxed to F* + H*."], "doubts": ["Some of these results are doubtful; see the notes after them."], "notes_on_the_results": {"doubts": ["No minimum was found for HF on this face, so the barrier leaves out the products. With HF as a gas they lie 3.19 eV above the reactants in rev-vdW-DF2, and 0.38 eV above this top, so freeing it takes at least that much more."]}, "run_times": ["a search for a fragment's poses with the learned potential PET-MAD (99 atoms): 653 s on 16 vCPUs (Intel Xeon).", "a search for a step's saddles with the learned potential PET-MAD (100 atoms): 4,305 s on 16 vCPUs (Intel Xeon).", "rev-vdW-DF2 search for a saddle and its ends in our DFT code, with the learned potential PET-MAD choosing the steps, 2 runs (100 atoms): 803 to 7,018 s each on 16 vCPUs (AMD EPYC, Intel Xeon).", "rev-vdW-DF2 relaxation of a slab in our DFT code (96 atoms): 72 s on 16 vCPUs (AMD EPYC).", "rev-vdW-DF2 single point on a slab in our DFT code, with a search for lower electronic states, 3 runs (96 to 100 atoms): 51 to 1,028 s each on 16 vCPUs (Intel Xeon).", "r²SCAN+rVV10 single point on a slab in our DFT code, with a search for lower electronic states, 2 runs (96 to 100 atoms): 514 to 539 s each on 16 vCPUs (Intel Xeon).", "optB88-vdW single point on a slab in our DFT code, with a search for lower electronic states, 2 runs (96 to 100 atoms): 78 to 106 s each on 16 vCPUs (AMD EPYC, Intel Xeon).", "RPBE single point on a slab in our DFT code, with a search for lower electronic states, 2 runs (96 to 100 atoms): 153 to 154 s each on 16 vCPUs (Intel Xeon).", "searches for saddles and their ends with a learned potential, and not DFT (100 atoms): 27 s on one shared H100.", "rev-vdW-DF2 force constants of an adsorbate by finite differences in our DFT code (100 atoms): 589 s on 16 vCPUs (Intel Xeon)."]}